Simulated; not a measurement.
{"formula": "LiAg5Br6", "space_group": "P3m1", "property": "orbital make-up of the electronic states", "method": {"name": "r²SCAN+rVV10, with Löwdin's projections of the states", "program": "our DFT code", "known_error": "In our tests on 61 crystals, our DFT code and VASP agreed within 0.05 eV on a centre and 1 point on a share nine times in ten, but another choice of orbitals often changes a share by 10 to 60% of itself, and typically moves a centre by 0.1 eV, or by 0.3 for an early metal's d and 0.7 for a metal's p."}, "notes": ["Our DFT code projects the states on free atoms' orbitals, made orthogonal by Löwdin's method, and our own script averages over energy, so counts and shares are approximate.", "A shell's centre is the mean energy of the middle 80% of its filled states, over all its element's atoms, and its marks are the means around their 10% and 90% points. Its count includes its share of the bonds, so a formally empty shell has one too.", "Energies are from the valence-band top, and states are counted down to −12 eV, or −17 for Br 4p. A shell may have gaps between its marks, so its centre is a mean and needn't be a level. Weight in a distant band can pull a mark far out, and the centre too.", "The shares of the highest filled and the lowest empty state are means over any states that are degenerate with them. Those within 0.3 eV can differ, since a flatter band nearby can outweigh that state.", "These states are calculated without spin–orbit coupling, which would split Br 4p.", "The remaining notes are on the crystal's structure and ground state.", "r²SCAN+rVV10 puts Cu's and Ag's filled d levels too high, so such a compound's gap is typically 1 to 2 eV too narrow, and can close."], "caution": "Some of these results are doubtful; see the notes after them.", "structure": {"cell": {"a": 4.354, "c": 19.787}, "sites": [["Li", "1a", 0, 0, 0], ["Ag", "1a", 0, 0, 0.3428], ["Ag", "1b", "1/3", "2/3", 0.1064], ["Ag", "1b", "1/3", "2/3", 0.4291], ["Ag", "1b", "1/3", "2/3", 0.765], ["Ag", "1c", "2/3", "1/3", 0.6787], ["Br", "1a", 0, 0, 0.1422], ["Br", "1a", 0, 0, 0.4827], ["Br", "1b", "1/3", "2/3", 0.2892], ["Br", "1b", "1/3", "2/3", 0.6253], ["Br", "1b", "1/3", "2/3", 0.9684], ["Br", "1c", "2/3", "1/3", 0.8187]], "relaxed_in": "r²SCAN+rVV10", "starting_structure": "a calculated one, made by putting other elements into a structure from the Materials Project or the Crystallography Open Database and relaxing it with the learned potential PET-OMat"}, "values": {"filled_shells": {"Ag 4d": {"electrons_per_atom": 9.9, "centre_eV": -2.83, "lower_mark_eV": -4.2, "upper_mark_eV": -1.2}, "Br 4p": {"electrons_per_atom": 5.5, "centre_eV": -2.82, "lower_mark_eV": -4.4, "upper_mark_eV": -0.8}}, "shares_within_0.3_eV_of_the_valence_band_top_percent": {"Br 4p": 56, "Ag 4d": 42, "the rest": 2}, "shares_within_0.3_eV_of_the_conduction_band_bottom_percent": {"Br 4p": 24, "Ag 4d": 1, "the rest": 76}, "shares_of_the_highest_filled_state_percent": {"Br 4p": 57, "Ag 4d": 42, "the rest": 1}, "shares_of_the_lowest_empty_state_percent": {"Br 4p": 19, "the rest": 80}}, "ground_state": {"method": "r²SCAN+rVV10", "program": "our DFT code", "energy_above_hull_meV_per_atom": 79, "magnetic_order": "none"}, "notes_on_the_results": {"notes": ["The rest of the states lies in shells that aren't named, such as most elements' outer s, or in no orbital, as between the atoms. At the conduction-band bottom it is so large that the named shells are a poor description. Most metals' empty p shells aren't projected on, so their neighbours' counts and shares take in part of that weight.", "The remaining notes are on the crystal's structure and ground state.", "Started from a learned potential's guess instead, DFT relaxes the crystal into another form, with space group P3m1 and 28.81 Å³ per atom, which is 11 meV per atom lower, and which the energy above the hull doesn't count."]}, "run_times": {"this_property": ["Our DFT code, r²SCAN+rVV10 single point with density of states (12 atoms, 147 k-points, 675-point k-mesh for the density of states): 30 s on 16 vCPUs (Intel Xeon)."]}}